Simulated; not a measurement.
{"formula": "ZnInGaO4", "crystal": "ordered InGaZnO4", "space_group": "R3m", "property": "how much a point defect lowers the lattice thermal conductivity", "of": {"defect": "Ge on Zn's site", "site": "3a (0, 0, -0.0004)", "charge": 2, "unpaired_electrons": 0, "guest's_distance_from_that_site_in_r²SCAN_Å": 0.02, "masses_amu": {"Ge": 72.6, "Zn": 65.4}, "1e20_per_cm3_as_percent_of_the_atoms": 0.12}, "series": ["Defects on Zn's site in ordered InGaZnO4, at a charge of +2, as scatterers of heat", "Ge on Zn's site in ordered InGaZnO4, at each charge, as a scatterer of heat", "Ge on Zn's site in different crystals, at a charge of +2, as a scatterer of heat"], "method": {"programs": "VASP 6.6.1 for the forces, phono3py 4.13 for three-phonon scattering and the Boltzmann equation, FourPhonon 1.3 for four-phonon scattering, and our own scripts for the sum over the three lowest branches, isotope scattering (by Tamura's formula), relaxations, force constants and T-matrix", "steps": ["The defect's spin and starting structure were taken from a separate search of ours in VASP, among several structures. By that search's energies in r²SCAN, set against HSE06's band edges, this is its stable charge for Fermi levels from 0 to 2.92 eV above the valence-band top, in a gap of 3.03 eV.", "It was relaxed in r²SCAN in supercells of 63 and 175 sites, and from r²SCAN's structure in HSE06 and in PBEsol in 63, each at that method's own lattice constants, in a uniform background charge. Its distances and stretching constants are given for the large supercell in r²SCAN, and for the small one in the other two.", "In each of those, force constants were calculated for the guest and its first neighbours, and for any far-moved or spin-bearing atoms and their neighbours, by moves of ±0.02 Å, with symmetry used for equivalent atoms. In r²SCAN's small supercell that was done for the nearest 15 atoms, out to about the second neighbours, and every method takes the outer ones' part from there. HSE06 and PBEsol take the change from the small supercell to the large one from r²SCAN. Further out, to about 9 Å, the change in the force constants comes from the defect's strain and the pure crystal's third-order constants.", "Each phonon's rate of scattering is the T-matrix's, which holds to all orders for one defect in an endless crystal (after Mingo and others, 2010). It's averaged over the defect's orientations, multiplied by the concentration, and added to the phonon's other rates. A rate that is given for a frequency is a weighted mean over the phonons within about 12% of it, each scaled to it as the fourth power (or within about 20% and as the square, for the pure crystal's). So near a sharp resonance it can be far from the rate at that very frequency. Mass and bonds interfere, so their separate parts don't add up to the whole. A resonance here is a frequency at which one scattering channel's phase shift rises through an odd multiple of π/2, where that channel scatters as strongly as it can. It may be sharp or very broad, and is counted only if the shift goes on by at least 0.1π before it falls back. The shifts are found with the crystal's spectrum smoothed over about 0.2% of its highest frequency, so a resonance that needs a sharper feature of that spectrum, such as a flat band's edge, isn't counted. In 200 tests on coarser grids of frequencies and wavevectors, 96% gave the same result within 3%. In the others the lowest resonance moved by up to 60%, or was found on only one grid.", "The pure crystal was relaxed in each method, at 0 K and with no thermal expansion. HSE06's was relaxed in r²SCAN with the hybrid's change in the forces and stress added, as found in a supercell of 63 atoms.", "Its harmonic force constants come from moving each atom by ±0.02 Å, in r²SCAN in a supercell of 224 atoms. HSE06's and PBEsol's are those, plus the method's own difference from r²SCAN in 63 atoms. Each supercell has one k-point, away from Γ, and a cutoff of 420 eV. The dipoles' long-range part has VASP's Born charges in PBEsol, and the electronic permittivity in r²SCAN from our DFT code. It's multiplied by 1.07 in HSE06 and 0.89 in PBEsol, as fitted to their distant force constants.", "Its third- and fourth-order constants were fitted to the forces in small, randomly shaken supercells, in r²SCAN and in PBEsol. HSE06 has no fit of its own. It takes r²SCAN's, with the third order multiplied by 0.97, the ratio of the two methods' cubic forces in one shaken supercell.", "The conductivity is the lattice's alone, with three-phonon, four-phonon and natural isotope scattering, and is a mean over directions unless one is named. Relaxation times were summed over a mesh of 4,761 wavevectors, except in the three lowest branches, which our own script summed over 6,000 distinct ones that crowd towards Γ. There the three- and four-phonon rates are interpolated, with the three-phonon ones near Γ calculated on meshes two and four times as fine. For longer waves than were calculated, both are taken to fall as the square of the frequency. What the full solution of the Boltzmann equation adds to the relaxation times' result was taken from a mesh of 729 wavevectors, and the tunnelling between branches was added."], "known_error": "This method missed our pass mark against measurements at 300 K. For 11 impurities that give few free carriers, r²SCAN's added thermal resistivity is typically off by a factor of 1.6, either way, where the mark was 1.5. The worst three are off by 2.5 to 3, and the conductivity itself typically by 22%. Of 21 pairs of their samples that differ clearly, 15 are in the right order. A twelfth impurity gave no result. No oxide is in that check. It's much worse for dopants that give free carriers. For five in Si, 3C-SiC and GaN, the measured added resistivity is typically four times r²SCAN's, and can be far more, probably because the carriers' own scattering is left out. So these values aren't those of a crystal with that many free carriers. The change in the force constants is cut off beyond the nearest atoms, in every method alike. Against r²SCAN's own forces for a frozen sound wave, on ten dopants, that put the bonds' part of the scattering off by about 10% in the middle of the acoustic band, and by a typical factor of 1.5 (2.7 at worst) at the lowest frequencies tested, either way. Against published calculations of 12 defects, r²SCAN's added resistivity is within 40% for nine. For three shallow dopants it's about two to four times smaller than theirs, which we haven't explained."}, "results": {"r²SCAN": {"mean_conductivity_at_300_K_without_free_carriers_W_per_m_K": {"pure": 24.6, "1e17 per cm³": 24.6, "1e18 per cm³": 24.6, "1e19 per cm³": 24.1, "1e20 per cm³": 21.0, "1e21 per cm³": 13.1}, "defects_per_cm3_that_lower_it_by": {"a tenth": 5.8e+19, "half": "over 1e21"}, "with_1e20_defects_per_cm3": {"fall_at_300_K_percent": 15, "added_thermal_resistivity_at_300_K_m_K_per_kW": 7.1, "conductivity_at_300_K_with_part_of_the_scattering_W_per_m_K": {"the change of mass alone": 24.6, "the change of the bonds alone": 20.9}, "other_conductivities_W_per_m_K": {"across c, at 300 K": {"pure": 27.8, "with_defects": 23.5}, "along c, at 300 K": {"pure": 18.2, "with_defects": 15.8}, "at 200 K": {"pure": 43.5, "with_defects": 34.0}, "at 400 K": {"pure": 17.2, "with_defects": 15.3}, "at 600 K": {"pure": 10.6, "with_defects": 9.83}, "with boundaries that limit free paths to 20 nm, at 300 K": {"pure": 5.76, "with_defects": 5.05}, "with boundaries that limit free paths to 100 nm, at 300 K": {"pure": 10.4, "with_defects": 8.57}, "with boundaries that limit free paths to 1000 nm, at 300 K": {"pure": 17.0, "with_defects": 13.8}}, "below_which_half_of_the_heat_is_carried_by_relaxation_times_at_300_K": {"frequency_THz": {"pure": 1.7}, "free_path_nm": {"pure": 180}}, "mean_scattering_rates_of_phonons_at_300_K_per_ns": {"0.5 THz": {"by_the_defects": 0.02, "by_their_mass_alone": 6.6e-05, "by_their_bonds_alone": 0.02, "in_the_pure_crystal": 1.8}, "1 THz": {"by_the_defects": 0.48, "by_their_mass_alone": 0.0012, "by_their_bonds_alone": 0.48, "in_the_pure_crystal": 8.0}, "1.5 THz": {"by_the_defects": 4.1, "by_their_mass_alone": 0.0076, "by_their_bonds_alone": 4.1, "in_the_pure_crystal": 21}, "2 THz": {"by_the_defects": 28, "by_their_mass_alone": 0.032, "by_their_bonds_alone": 28, "in_the_pure_crystal": 37}, "3 THz": {"by_the_defects": 42, "by_their_mass_alone": 0.45, "by_their_bonds_alone": 42, "in_the_pure_crystal": 130}, "4 THz": {"by_the_defects": 60, "by_their_mass_alone": 1.9, "by_their_bonds_alone": 62, "in_the_pure_crystal": 170}}}, "lowest_resonance": {"frequency_THz": 4.1}, "the_guest's_neighbours": [{"to": "3 O", "distance_Å": 1.8, "stretching_constant_eV_per_Å2": 17.2}, {"to": "1 O", "distance_Å": 1.81, "stretching_constant_eV_per_Å2": 15.6}, {"to": "1 O", "distance_Å": 2.47, "stretching_constant_eV_per_Å2": -2.7}], "Zn's_neighbours_in_the_pure_crystal": [{"to": "1 O", "distance_Å": 1.97, "stretching_constant_eV_per_Å2": 5.5}, {"to": "3 O", "distance_Å": 2.0, "stretching_constant_eV_per_Å2": 4.9}, {"to": "1 O", "distance_Å": 2.52, "stretching_constant_eV_per_Å2": -0.7}], "principal_stiffnesses_against_moving_that_atom_alone_eV_per_Å2": {"Ge": [27.9, 35.2, 35.2], "Zn in the pure crystal": [10.4, 10.4, 11.0]}}, "HSE06": {"mean_conductivity_at_300_K_without_free_carriers_W_per_m_K": {"pure": 25.5, "1e17 per cm³": 25.5, "1e18 per cm³": 25.4, "1e19 per cm³": 24.8, "1e20 per cm³": 21.3, "1e21 per cm³": 13.2}, "defects_per_cm3_that_lower_it_by": {"a tenth": 4.9e+19, "half": "over 1e21"}, "with_1e20_defects_per_cm3": {"fall_at_300_K_percent": 17, "added_thermal_resistivity_at_300_K_m_K_per_kW": 7.8, "conductivity_at_300_K_with_part_of_the_scattering_W_per_m_K": {"the change of mass alone": 25.4, "the change of the bonds alone": 21.2}, "other_conductivities_W_per_m_K": {"across c, at 300 K": {"pure": 28.7, "with_defects": 23.9}, "along c, at 300 K": {"pure": 19.1, "with_defects": 16.0}, "at 200 K": {"pure": 44.8, "with_defects": 34.1}, "at 400 K": {"pure": 17.8, "with_defects": 15.5}, "at 600 K": {"pure": 11.0, "with_defects": 10.1}, "with boundaries that limit free paths to 20 nm, at 300 K": {"pure": 5.88, "with_defects": 5.12}, "with boundaries that limit free paths to 100 nm, at 300 K": {"pure": 10.7, "with_defects": 8.65}, "with boundaries that limit free paths to 1000 nm, at 300 K": {"pure": 17.4, "with_defects": 13.8}}, "below_which_half_of_the_heat_is_carried_by_relaxation_times_at_300_K": {"frequency_THz": {"pure": 1.7}, "free_path_nm": {"pure": 180}}, "mean_scattering_rates_of_phonons_at_300_K_per_ns": {"0.5 THz": {"by_the_defects": 0.024, "by_their_mass_alone": 6.2e-05, "by_their_bonds_alone": 0.024, "in_the_pure_crystal": 1.7}, "1 THz": {"by_the_defects": 0.58, "by_their_mass_alone": 0.0011, "by_their_bonds_alone": 0.58, "in_the_pure_crystal": 8.2}, "1.5 THz": {"by_the_defects": 5.1, "by_their_mass_alone": 0.0067, "by_their_bonds_alone": 5.1, "in_the_pure_crystal": 20}, "2 THz": {"by_the_defects": 36, "by_their_mass_alone": 0.027, "by_their_bonds_alone": 36, "in_the_pure_crystal": 35}, "3 THz": {"by_the_defects": 52, "by_their_mass_alone": 0.34, "by_their_bonds_alone": 51, "in_the_pure_crystal": 120}, "4 THz": {"by_the_defects": 61, "by_their_mass_alone": 1.9, "by_their_bonds_alone": 63, "in_the_pure_crystal": 170}}}, "lowest_resonance": {"frequency_THz": 4.1}, "the_guest's_neighbours": [{"to": "3 O", "distance_Å": 1.8, "stretching_constant_eV_per_Å2": 17.3}, {"to": "1 O", "distance_Å": 1.81, "stretching_constant_eV_per_Å2": 14.7}, {"to": "1 O", "distance_Å": 2.48, "stretching_constant_eV_per_Å2": -2.9}], "Zn's_neighbours_in_the_pure_crystal": [{"to": "1 O", "distance_Å": 1.98, "stretching_constant_eV_per_Å2": 5.2}, {"to": "3 O", "distance_Å": 2.0, "stretching_constant_eV_per_Å2": 4.9}, {"to": "1 O", "distance_Å": 2.54, "stretching_constant_eV_per_Å2": -0.8}], "principal_stiffnesses_against_moving_that_atom_alone_eV_per_Å2": {"Ge": [28.5, 36.3, 36.4], "Zn in the pure crystal": [10.7, 10.7, 10.9]}}, "PBEsol": {"mean_conductivity_at_300_K_without_free_carriers_W_per_m_K": {"pure": 23.3, "1e17 per cm³": 23.3, "1e18 per cm³": 23.3, "1e19 per cm³": 22.9, "1e20 per cm³": 20.2, "1e21 per cm³": 12.9}, "defects_per_cm3_that_lower_it_by": {"a tenth": 6.8e+19, "half": "over 1e21"}, "with_1e20_defects_per_cm3": {"fall_at_300_K_percent": 13, "added_thermal_resistivity_at_300_K_m_K_per_kW": 6.6, "conductivity_at_300_K_with_part_of_the_scattering_W_per_m_K": {"the change of mass alone": 23.3, "the change of the bonds alone": 20.2}, "other_conductivities_W_per_m_K": {"across c, at 300 K": {"pure": 26.2, "with_defects": 22.6}, "along c, at 300 K": {"pure": 17.5, "with_defects": 15.4}, "at 200 K": {"pure": 41.0, "with_defects": 32.9}, "at 400 K": {"pure": 16.3, "with_defects": 14.7}, "at 600 K": {"pure": 10.2, "with_defects": 9.52}, "with boundaries that limit free paths to 20 nm, at 300 K": {"pure": 5.48, "with_defects": 4.86}, "with boundaries that limit free paths to 100 nm, at 300 K": {"pure": 9.81, "with_defects": 8.26}, "with boundaries that limit free paths to 1000 nm, at 300 K": {"pure": 16.0, "with_defects": 13.4}}, "below_which_half_of_the_heat_is_carried_by_relaxation_times_at_300_K": {"frequency_THz": {"pure": 1.6}, "free_path_nm": {"pure": 190}}, "mean_scattering_rates_of_phonons_at_300_K_per_ns": {"0.5 THz": {"by_the_defects": 0.02, "by_their_mass_alone": 7.2e-05, "by_their_bonds_alone": 0.02, "in_the_pure_crystal": 1.9}, "1 THz": {"by_the_defects": 0.46, "by_their_mass_alone": 0.0013, "by_their_bonds_alone": 0.46, "in_the_pure_crystal": 8.4}, "1.5 THz": {"by_the_defects": 3.8, "by_their_mass_alone": 0.0083, "by_their_bonds_alone": 3.8, "in_the_pure_crystal": 22}, "2 THz": {"by_the_defects": 26, "by_their_mass_alone": 0.039, "by_their_bonds_alone": 25, "in_the_pure_crystal": 40}, "3 THz": {"by_the_defects": 33, "by_their_mass_alone": 0.64, "by_their_bonds_alone": 33, "in_the_pure_crystal": 120}, "4 THz": {"by_the_defects": 57, "by_their_mass_alone": 2.4, "by_their_bonds_alone": 58, "in_the_pure_crystal": 190}}}, "lowest_resonance": "none up to 5.8 THz, below which over 90% of the pure crystal's heat is carried", "the_guest's_neighbours": [{"to": "3 O", "distance_Å": 1.82, "stretching_constant_eV_per_Å2": 14.9}, {"to": "1 O", "distance_Å": 1.84, "stretching_constant_eV_per_Å2": 12.4}, {"to": "1 O", "distance_Å": 2.37, "stretching_constant_eV_per_Å2": -2.5}], "Zn's_neighbours_in_the_pure_crystal": [{"to": "1 O", "distance_Å": 1.97, "stretching_constant_eV_per_Å2": 5.4}, {"to": "3 O", "distance_Å": 2.0, "stretching_constant_eV_per_Å2": 4.7}, {"to": "1 O", "distance_Å": 2.52, "stretching_constant_eV_per_Å2": -0.7}], "principal_stiffnesses_against_moving_that_atom_alone_eV_per_Å2": {"Ge": [24.1, 31.9, 32.0], "Zn in the pure crystal": [10.0, 10.0, 10.5]}}}, "agreement": "At 300 K, 1e20 of these defects per cm³ lower the mean conductivity by 15% in r²SCAN, 17% in HSE06 and 13% in PBEsol. So the methods agree closely on the added resistivity, whose largest value is 1.18 times the smallest. Beside that of the Zn that it replaces, the guest's mean stiffness is 208% higher in r²SCAN, 213% higher in HSE06 and 189% higher in PBEsol. In every method the change of the bonds alone scatters more than that of mass. The lowest resonance is at 4.1 THz in r²SCAN and 4.1 THz in HSE06, but PBEsol has none in the range that was searched.", "structure": {"host": {"cell_in_Å": {"r²SCAN": {"a": 3.317, "c": 25.809}, "HSE06": {"a": 3.313, "c": 25.837}, "PBEsol": {"a": 3.317, "c": 25.791}}, "sites_in_r²SCAN": [["Zn", "3a", 0.0, 0.0, -0.0004], ["In", "3a", 0.0, 0.0, 0.2153], ["Ga", "3a", 0.0, 0.0, 0.4313], ["O", "3a", 0.0, 0.0, 0.0973], ["O", "3a", 0.0, 0.0, 0.3548], ["O", "3a", 0.0, 0.0, 0.507], ["O", "3a", 0.0, 0.0, 0.9232]], "starting_structure": "a calculated one from the Materials Project"}, "the_guest's_place_in_r²SCAN_as_fractions_of_the_cell": [0.0, 0.0, 0.999], "nearby_atoms_in_r²SCAN_in_Å_from_the_guest_with_x_along_a_and_y_in_the_plane_of_a_and_b": [["Ge", 0.0, 0.0, 0.0], ["O", -1.51, -0.87, 0.47], ["O", 0.0, 1.74, 0.47], ["O", 1.51, -0.87, 0.47], ["O", 0.0, 0.0, -1.81], ["O", 0.0, 0.0, 2.47], ["Ga", -1.65, -0.95, 2.66], ["Ga", 0.0, 1.91, 2.66], ["Ga", 1.65, -0.95, 2.66], ["Zn", 1.7, 2.9, -0.01], ["Zn", 3.36, 0.02, -0.01], ["Zn", 1.66, -2.93, -0.01], ["Zn", -1.7, 2.9, -0.01], ["Zn", -3.37, 0.02, -0.01], ["Zn", -1.66, -2.93, -0.01]]}, "notes": {"on all the methods": ["These values are for this defect alone, spread at random, with no clusters or precipitates. The higher concentrations may be far more than the crystal can dissolve.", "A charged defect comes with free carriers or with other defects that balance its charge, and their own scattering is left out, as is any heat that carriers conduct. For a shallow dopant, the free carriers can scatter more than the dopant does.", "The charge's pull on the ions is included only within the supercell. In 16 tests in r²SCAN, carrying it on to 11 Å by Coulomb's law typically raised the added resistivity by about 10% (from −4 to +21%), so it's probably a little low here, unless other charges screen that pull. The rates at the lowest frequencies typically rose by half, and at most nearly threefold, while some others fell. In 56 more tests it moved the lowest resonance by over 10% in about a tenth, and at most by a factor of two.", "In r²SCAN the defect has less symmetry in the small supercell than in the large one. So where HSE06 and PBEsol split neighbours or stiffnesses that are alike in r²SCAN, that's probably their small supercell's doing.", "Spin–orbit coupling is left out.", "In r²SCAN, the added resistivity at 1e20 per cm³ changes by 0.2% without the finest mesh of wavevectors, by relaxation times, and by 4.3% if the second neighbours' own force constants come from the strain alone.", "The real material's atoms are disordered, which scatters phonons strongly. This ordered model conducts much better, so a defect lowers its conductivity by a larger share.", "The pure crystal's own force constants and scattering rates were calculated once beforehand, in 1,491 core-hours, which the runs below leave out.", "VASP prints its BRMIX warning once in a charged cell's first, rough run, since that starts from neutral atoms' density. That one is harmless."]}, "run_times": ["r²SCAN relaxation in VASP (63 atoms): 1,174 s on 16 vCPUs (AMD EPYC).", "r²SCAN force constants in VASP, 2 runs (63 atoms): 3,154 to 3,421 s each on 16 vCPUs (AMD EPYC, Intel Xeon).", "the change in the force constants, and the supercell's stability, 4 runs: 1 to 2 s each on 4 vCPUs (AMD EPYC, Intel Xeon).", "r²SCAN relaxation in VASP, 2 runs (175 atoms): 849 to 2,192 s each on 32 vCPUs (AMD EPYC, Intel Xeon).", "r²SCAN force constants in VASP, 4 runs (175 atoms): 2,496 to 3,248 s each on 32 vCPUs (AMD EPYC, Intel Xeon).", "the T-matrix, and the Boltzmann equation in phono3py, 3 runs: 172 to 218 s each on 16 vCPUs (AMD EPYC, Intel Xeon).", "the scattering's phase shifts, for any resonances, 3 runs: 103 s each on 16 vCPUs (AMD EPYC).", "HSE06 relaxation in VASP (63 atoms): 1,200 s on 16 vCPUs (Intel Xeon).", "HSE06 force constants in VASP, 5 runs (63 atoms): 1,565 to 2,489 s each on 16 vCPUs (AMD EPYC, Intel Xeon).", "PBEsol relaxation in VASP (63 atoms): 291 s on 16 vCPUs (AMD EPYC).", "PBEsol force constants in VASP (63 atoms): 1,624 s on 16 vCPUs (AMD EPYC)."]}